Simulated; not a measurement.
{"material": "amorphous SiO₂/largely crystalline HfO₂ with an oxide layer of 75% P and 25% Ta", "family": "dipole layers between amorphous silica and largely crystalline hafnia", "design": {"dopant": "Ta", "codopant": "P", "share": 75}, "added_cations_1e14_per_cm2": {"P": 5.44, "Ta": 1.81}, "method": "Learned potentials made this structure. NEP89 quenched the two films, and PET-MAD relaxed them, and then, with every mass set to 25 u, melted the middle of the stack at 5000 K, held it at 3200 K for 4.5 ps, cooled it to 1400 K in 9 ps and then to 100 K, and relaxed it. r²SCAN at 500 eV (PAW, Γ point, dipole correction) then relaxed it for up to 12 steps, towards 0.12 eV/Å. Atoms tagged 0 stayed where the potentials put them, and those tagged 2 moved as one body. The undoped stacks' and crystalline oxides' values were calculated beforehand in the DFT code, with the same PAW files. A threshold shift is the vacuum step of a blank, which is the same stack with a layer of HfO₂, less this stack's. In trials with P alone, no chain of bonds joined the silica to the hafnia in 3 of 16 cells. The shift of such a cell is that of two separate faces with the oxide between them, and not of a bonded gate stack.", "check_against_measurements": "This method missed its check: for six elements, differences between mean shifts were 0.32 V off, where 0.25 was allowed and predicting no change gives 0.44. That supports a large change's direction, and not its size. The other quantities are unchecked.", "limits": "There is no silicon channel, gate metal or fixed charge, and the layer was put at the interface by hand. The potentials have no explicit long-range electrostatics. PET-MAD's energies favour large dipoles more than r²SCAN's do, so it probably exaggerates differences between layers. The slab's free faces can set its gap. The melt's height is fixed by an assumed volume for each oxide, which the added thickness mostly repeats.", "note": "This is one small glass. Its step scatters from glass to glass by 0.6 to 1.2 V, depending on the layer, so only the mean of many is a prediction. A state's shares are as the DFT code divides it among the atoms, and another division would give other shares.", "zero_of_the_shifts": "The blank only adds HfO₂ to HfO₂, which should shift nothing, yet its vacuum step lies 0.26 ± 0.05 V from that of the stack with no layer, for an unknown cause. So the zero of these shifts is unsure by about that much, and those from the blank were mostly more negative than the measured ones.", "r2SCAN": {"vacuum_step_hafnia_less_silica_eV": 0.001, "slab_gap_eV": 3.635, "highest_filled_state_shares": {"O": 0.95, "Si": 0.0, "Hf": 0.05, "Ta": 0.0, "P": 0.0}, "lowest_empty_state_shares": {"O": 0.35, "Si": 0.01, "Hf": 0.01, "Ta": 0.61, "P": 0.02}, "threshold_shift_V": -1.925, "largest_force_left_eV_per_angstrom": 0.072, "dopants": {"P": {"effective_coordination_number": 3.91, "oxygen_bond_angstrom": 1.539, "share_of_its_oxygens_on_Si": 0.17, "share_of_its_oxygens_on_Hf": 0.57}, "Ta": {"effective_coordination_number": 5.09, "oxygen_bond_angstrom": 1.948, "share_of_its_oxygens_on_Si": 0.09, "share_of_its_oxygens_on_Hf": 0.55}}, "Si_O_Si_bridges": 45, "oxygens_on_one_Si": 6, "O_O_bonds": 0}, "structure_from_the_learned_potentials": {"cell_angstrom": [10.5, 10.5, 30.0], "elements": "O O O O O Si O Si O O O O Si O Si O Si O Si O O O O Si O Si Si Si O Si O O O Si O Si Si O Si Si O O Si O O Si O Si O O O O O O O Si Si O O O O Si O O O O O O Si O O Si O O O O Hf O Hf Hf Hf Hf O O O O O O O Hf O O O O O O Hf O Hf Hf O O O O O O Hf O O O O Hf O Hf O O O Hf O Hf O O O O Hf O O O O O Hf Hf Hf O O Hf Hf O O Hf O Hf Hf Hf O O O O O O Ta P P O O O P Ta O O P O O O O P O O O O P O", "tags": "1110100010101001100111111110100100011111110100100011001110100000010000101121112222212122212111212212111121221121212122222211221222121111121121121111111111111111111111111111", "positions_angstrom": [[4.308, 1.91, 10.23], [2.358, 7.654, 9.759], [5.872, 6.133, 11.974], [7.817, 4.798, 7.928], [0.12, 4.313, 12.041], [1.522, 1.25, 6.177], [5.402, 3.393, 7.671], [4.64, 0.647, 6.308], [7.283, 10.344, 14.15], [2.52, 8.545, 5.357], [4.053, 4.446, 9.746], [1.077, 5.396, 6.658], [4.521, 0.522, 9.416], [9.558, 6.74, 7.889], [8.636, 4.002, 6.772], [9.584, 1.047, 9.516], [2.937, 7.647, 11.273], [3.071, 0.876, 6.063], [10.462, 2.067, 8.531], [4.419, 8.229, 11.108], [1.984, 8.584, 12.22], [7.483, 6.606, 9.756], [5.155, 9.803, 12.904], [9.847, 5.615, 11.479], [0.326, 1.66, 11.804], [0.357, 8.466, 12.229], [5.632, 9.199, 11.46], [1.106, 8.886, 6.075], [8.417, 6.024, 12.149], [4.436, 5.568, 5.676], [0.708, 10.421, 5.614], [0.66, 3.049, 9.634], [4.964, 9.688, 5.675], [10.241, 6.297, 6.47], [1.336, 2.779, 5.572], [7.708, 1.314, 13.441], [4.522, 5.5, 12.536], [8.366, 1.047, 11.991], [3.873, 3.304, 10.908], [9.716, 0.696, 11.127], [3.174, 6.168, 11.912], [9.603, 5.181, 9.944], [2.011, 4.146, 6.204], [10.15, 9.647, 11.364], [1.316, 8.785, 7.701], [4.153, 4.334, 8.156], [2.406, 3.178, 11.522], [5.995, 3.208, 6.147], [0.04, 7.7, 5.692], [4.352, 5.691, 7.297], [0.177, 6.995, 11.569], [10.192, 8.464, 13.728], [7.597, 3.036, 6.041], [9.241, 5.176, 5.802], [3.127, 10.16, 9.355], [0.847, 3.083, 11.234], [7.203, 6.775, 11.356], [9.753, 3.099, 7.513], [7.028, 8.383, 11.598], [5.626, 4.54, 5.282], [3.855, 8.33, 7.596], [4.02, 8.399, 5.966], [4.667, 7.1, 5.23], [5.421, 1.825, 5.543], [1.115, 1.322, 7.722], [5.694, 10.28, 10.27], [2.792, 3.655, 7.557], [5.012, 0.698, 7.893], [2.661, 8.774, 8.618], [3.067, 4.83, 5.162], [4.656, 3.924, 12.194], [8.626, 5.834, 8.858], [9.408, 8.312, 21.023], [0.777, 8.047, 19.264], [2.241, 2.015, 24.836], [2.517, 9.719, 17.439], [3.877, 4.368, 20.708], [9.054, 9.857, 18.772], [7.491, 8.413, 24.41], [2.239, 5.827, 23.314], [0.49, 8.414, 24.412], [0.491, 3.163, 24.412], [7.491, 6.94, 23.022], [0.724, 8.215, 16.402], [0.49, 9.665, 22.827], [1.331, 5.938, 17.331], [0.491, 1.692, 23.022], [5.742, 7.268, 24.836], [0.491, 4.415, 22.829], [5.599, 7.006, 19.683], [9.238, 9.707, 24.783], [2.561, 2.903, 21.157], [10.106, 2.639, 20.124], [0.475, 3.763, 16.309], [9.24, 2.015, 24.835], [6.174, 9.792, 19.105], [3.991, 8.413, 24.413], [7.49, 1.69, 23.021], [4.169, 9.675, 20.71], [5.74, 5.827, 23.314], [4.823, 3.139, 19.258], [9.0, 3.419, 18.039], [5.469, 5.652, 21.172], [8.353, 2.294, 14.522], [2.24, 7.266, 24.838], [9.184, 0.293, 21.218], [5.739, 0.578, 23.311], [9.24, 7.266, 24.837], [5.682, 8.344, 21.193], [2.295, 1.77, 17.295], [3.988, 4.413, 22.83], [9.469, 7.008, 19.544], [7.49, 9.664, 22.826], [0.489, 2.585, 18.134], [3.988, 9.663, 22.828], [2.238, 10.215, 21.189], [2.238, 9.708, 24.786], [2.24, 0.578, 23.312], [0.491, 6.941, 23.023], [9.24, 0.578, 23.31], [5.74, 2.017, 24.836], [5.74, 4.459, 24.788], [6.101, 2.645, 17.205], [9.54, 5.326, 20.631], [7.49, 3.162, 24.412], [3.99, 1.691, 23.023], [4.376, 4.638, 16.292], [3.99, 6.939, 23.026], [7.488, 4.414, 22.829], [2.237, 4.458, 24.789], [8.336, 3.606, 19.972], [9.241, 5.827, 23.313], [7.492, 9.445, 20.685], [8.849, 6.557, 17.518], [5.642, 0.5, 21.171], [2.272, 7.767, 17.882], [5.85, 1.227, 18.849], [9.24, 4.456, 24.785], [2.275, 5.56, 21.157], [8.006, 2.645, 16.483], [5.741, 9.708, 24.785], [0.318, 9.788, 20.643], [0.971, 3.943, 20.865], [3.99, 3.162, 24.413], [3.791, 8.102, 19.306], [6.952, 4.841, 19.098], [2.23, 5.146, 15.119], [4.258, 5.523, 18.89], [9.716, 1.126, 16.958], [6.06, 1.61, 13.305], [5.516, 4.401, 17.932], [2.461, 0.548, 18.175], [5.719, 0.216, 14.04], [8.817, 9.362, 16.311], [7.349, 4.718, 16.375], [4.918, 0.239, 15.252], [0.928, 5.181, 16.085], [9.756, 7.853, 15.462], [1.488, 3.998, 18.942], [7.294, 2.001, 19.874], [7.557, 6.238, 16.69], [3.744, 0.614, 19.061], [1.135, 0.629, 19.031], [7.439, 0.715, 17.295], [10.391, 5.956, 15.241], [3.664, 5.72, 15.504], [7.844, 7.011, 15.396], [6.227, 6.58, 17.401], [4.414, 5.83, 14.151], [7.549, 7.574, 19.65], [8.797, 10.447, 17.398], [3.51, 7.029, 16.228]]}, "structure_after_r2SCAN": {"cell_angstrom": [10.5, 10.5, 30.0], "elements": "O O O O O Si O Si O O O O Si O Si O Si O Si O O O O Si O Si Si Si O Si O O O Si O Si Si O Si Si O O Si O O Si O Si O O O O O O O Si Si O O O O Si O O O O O O Si O O Si O O O O Hf O Hf Hf Hf Hf O O O O O O O Hf O O O O O O Hf O Hf Hf O O O O O O Hf O O O O Hf O Hf O O O Hf O Hf O O O O Hf O O O O O Hf Hf Hf O O Hf Hf O O Hf O Hf Hf Hf O O O O O O Ta P P O O O P Ta O O P O O O O P O O O O P O", "tags": "1110100010101001100111111110100100011111110100100011001110100000010000101121112222212122212111212212111121221121212122222211221222121111121121121111111111111111111111111111", "positions_angstrom": [[4.269, 1.889, 10.2], [2.467, 7.605, 9.724], [5.978, 6.026, 11.659], [7.817, 4.798, 7.928], [0.083, 4.234, 12.022], [1.522, 1.25, 6.177], [5.402, 3.393, 7.671], [4.64, 0.647, 6.308], [7.449, 10.236, 14.104], [2.52, 8.545, 5.357], [4.033, 4.429, 9.739], [1.077, 5.396, 6.658], [4.525, 0.505, 9.415], [9.558, 6.74, 7.889], [8.636, 4.002, 6.772], [9.615, 0.994, 9.458], [3.062, 7.595, 11.236], [3.071, 0.876, 6.063], [10.462, 2.067, 8.531], [4.519, 8.235, 11.126], [2.102, 8.537, 12.143], [7.584, 6.744, 9.698], [5.255, 9.891, 12.906], [9.896, 5.572, 11.435], [0.383, 1.56, 11.74], [0.49, 8.368, 12.108], [5.698, 9.239, 11.479], [1.106, 8.886, 6.075], [8.508, 6.096, 12.103], [4.436, 5.568, 5.676], [0.708, 10.421, 5.614], [0.669, 3.03, 9.635], [4.964, 9.688, 5.675], [10.241, 6.297, 6.47], [1.336, 2.779, 5.572], [7.926, 1.176, 13.378], [4.703, 5.441, 12.399], [8.427, 0.87, 11.874], [3.865, 3.276, 10.893], [9.797, 0.579, 11.043], [3.316, 6.127, 11.886], [9.565, 5.108, 9.922], [2.011, 4.146, 6.204], [10.269, 9.536, 11.229], [1.316, 8.785, 7.701], [4.153, 4.334, 8.156], [2.411, 3.182, 11.537], [5.995, 3.208, 6.147], [0.04, 7.7, 5.692], [4.352, 5.691, 7.297], [0.323, 6.892, 11.437], [10.406, 8.338, 13.608], [7.597, 3.036, 6.041], [9.241, 5.176, 5.802], [3.127, 10.148, 9.359], [0.856, 3.023, 11.239], [7.302, 6.832, 11.296], [9.753, 3.099, 7.513], [7.08, 8.407, 11.632], [5.626, 4.54, 5.282], [3.855, 8.33, 7.596], [4.02, 8.399, 5.966], [4.667, 7.1, 5.23], [5.421, 1.825, 5.543], [1.115, 1.322, 7.722], [5.72, 10.294, 10.259], [2.792, 3.655, 7.557], [5.012, 0.698, 7.893], [2.661, 8.774, 8.618], [3.067, 4.83, 5.162], [4.734, 3.848, 12.133], [8.626, 5.834, 8.858], [9.97, 8.095, 20.774], [1.344, 7.85, 19.062], [2.849, 1.792, 24.572], [3.06, 9.491, 17.188], [4.476, 4.151, 20.468], [9.623, 9.647, 18.534], [8.099, 8.19, 24.145], [2.847, 5.603, 23.05], [1.098, 8.191, 24.148], [1.099, 2.939, 24.148], [8.099, 6.716, 22.757], [1.203, 8.019, 16.237], [1.098, 9.441, 22.563], [1.801, 5.746, 17.139], [1.099, 1.468, 22.758], [6.35, 7.044, 24.572], [1.099, 4.191, 22.565], [6.188, 6.798, 19.448], [9.846, 9.484, 24.519], [3.159, 2.681, 20.908], [10.696, 2.426, 19.871], [0.995, 3.567, 16.068], [9.848, 1.792, 24.571], [6.726, 9.567, 18.863], [4.599, 8.189, 24.149], [8.098, 1.467, 22.757], [4.762, 9.461, 20.452], [6.348, 5.603, 23.05], [5.412, 2.924, 19.024], [9.59, 3.247, 17.817], [6.071, 5.436, 20.917], [8.795, 2.096, 14.334], [2.848, 7.043, 24.574], [9.788, 0.082, 20.954], [6.348, 0.354, 23.047], [9.848, 7.042, 24.573], [6.282, 8.137, 20.945], [2.853, 1.543, 17.013], [4.596, 4.189, 22.566], [10.041, 6.804, 19.302], [8.098, 9.44, 22.562], [1.07, 2.377, 17.889], [4.596, 9.439, 22.564], [2.837, 10.007, 20.92], [2.846, 9.484, 24.522], [2.848, 0.354, 23.048], [1.099, 6.717, 22.758], [9.848, 0.355, 23.046], [6.348, 1.794, 24.572], [6.348, 4.235, 24.524], [6.654, 2.445, 16.958], [10.128, 5.125, 20.372], [8.098, 2.939, 24.148], [4.599, 1.467, 22.759], [4.96, 4.453, 16.041], [4.598, 6.716, 22.761], [8.096, 4.19, 22.564], [2.845, 4.234, 24.525], [8.926, 3.397, 19.754], [9.849, 5.604, 23.049], [8.09, 9.223, 20.436], [9.386, 6.433, 17.199], [6.222, 0.31, 20.894], [2.824, 7.57, 17.698], [6.417, 1.012, 18.635], [9.848, 4.233, 24.521], [2.874, 5.336, 20.88], [8.562, 2.459, 16.311], [6.349, 9.485, 24.521], [0.916, 9.57, 20.397], [1.578, 3.711, 20.613], [4.598, 2.939, 24.149], [4.348, 7.886, 19.084], [7.537, 4.63, 18.86], [2.767, 4.959, 14.957], [4.83, 5.31, 18.649], [10.261, 0.913, 16.715], [6.304, 1.609, 13.394], [6.096, 4.192, 17.705], [3.026, 0.332, 17.902], [5.912, 0.202, 14.079], [9.256, 9.168, 16.105], [7.9, 4.52, 16.166], [5.163, 0.186, 15.319], [1.431, 4.996, 15.877], [10.205, 7.632, 15.353], [2.106, 3.756, 18.68], [7.903, 1.791, 19.604], [8.061, 6.047, 16.431], [4.313, 0.389, 18.775], [1.711, 0.414, 18.771], [7.986, 0.537, 17.106], [10.92, 5.763, 14.999], [4.184, 5.548, 15.351], [8.279, 6.795, 15.122], [6.759, 6.373, 17.18], [4.865, 5.805, 13.983], [8.131, 7.357, 19.382], [9.331, 10.256, 17.181], [4.036, 6.834, 16.105]]}, "run_times": ["melt and quench of 2 cells with the learned potential PET-MAD, 64 runs (172 atoms): 2,113 to 5,304 s each on 4 vCPUs (AMD EPYC, Intel Xeon).", "r²SCAN relaxation, 128 runs (172 atoms): 117 to 1,075 s each on 16 vCPUs (AMD EPYC, Intel Xeon).", "HSE06 single point, 4 runs (172 atoms): 440 to 732 s each on 16 vCPUs (AMD EPYC, Intel Xeon)."]}